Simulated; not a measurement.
{"formula": "Sc3Co2Ag", "space_group": "P4/mmm", "property": "relaxed structure and formation energy", "method": {"name": "r²SCAN", "program": "dft", "known_error": "On magnetic metals in our tests, it missed measured formation enthalpies by 0.08 eV per atom and volumes by 2% on average. Its competing phases and elements may have used one too. Put on one zero, their energies agreed within 0.13 meV per atom in nine of ten, but about one magnetic run in fifty ended in another state."}, "notes": ["A learned potential took the relaxation's first steps, and DFT finished it. No distortion of lower symmetry was looked for, except any that an order of spins or orbitals brings, so the crystal may be unstable against one.", "The hull is built from a list of measured and predicted phases of these elements, in the same method. Most of those were relaxed by a learned potential and then loosely by DFT, which in a few left the potential's cell as it was.", "In our tests the cohesive energies of 22 transition metals missed by 0.4 eV per atom on average, and a compound carries its elements' errors in proportion.", "The states at the Fermi level are averaged over about 0.1 eV.", "A label such as Sc1 counts that element's sites, in the structure's order.", "Our list of phases has no other structure of this formula, so none was compared.", "r²SCAN puts the magnetic metals Cr, Fe and Co too low in energy beside many of their compounds, so one that has been made can seem unstable, most of all where that element is among its competing phases. In our tests, the formation energies of CoSb, Co₂P, Zr₂Co, HfCo₂, FeGe, FeSi and Cr₃Si lay about 0.1 to 0.2 eV per atom above measured ones, but those of Pt's alloys with Cr or Fe (CrPt₃, FePt, FePt₃ and Fe₃Pt) lay about as far below.", "r²SCAN can give a metal moments that are too large, or that the real one lacks, and can choose the wrong order."], "structure": {"cell": {"a": 3.175, "c": 10.149}, "sites": [["Sc", "1a", 0, 0, 0], ["Sc", "2g", 0, 0, 0.3048], ["Co", "2h", 0.5, 0.5, 0.1587], ["Ag", "1d", 0.5, 0.5, 0.5]], "relaxed_in": "r²SCAN", "before_relaxation": {"source": "a guess, made by putting other elements into another crystal's structure, and relaxing or resizing it with learned potentials", "space_group": "P4/mmm", "cell": {"a": 3.188, "c": 10.165}, "sites": [["Sc", "1a", 0, 0, 0], ["Sc", "2g", 0, 0, 0.3055], ["Co", "2h", 0.5, 0.5, 0.1572], ["Ag", "1d", 0.5, 0.5, 0.5]]}}, "values": {"formation_energy_eV_per_atom": -0.317, "energy_above_hull_meV_per_atom": 0, "cohesive_energy_eV_per_atom": 4.38, "band_gap_eV": 0.0, "states_at_fermi_level_per_eV_per_atom": 0.41, "unenhanced_sommerfeld_coefficient_mJ_per_K2_per_mol_of_atoms": 0.97, "density_g_per_cm3": 5.85, "volume_Å3_per_atom": 17.06, "magnetic_order": "antiferromagnetic", "kind_of_order_is_decided_in_this_method": true, "net_moment_μB_per_formula_unit": 0.0, "dimensions_of_bonding": 3, "is_polar": false, "nearest_neighbours_Å": {"Sc–Co": 2.69, "Sc–Ag": 2.99}, "neighbours": {"Sc1": "8 Co at 2.76 Å and 6 Sc (2 at 3.09 and 4 at 3.18 Å)", "Sc2": "4 Co at 2.69 Å, 4 Ag at 2.99 Å and 5 Sc (1 at 3.09 and 4 at 3.18 Å)", "Co": "8 Sc (4 at 2.69 and 4 at 2.76 Å) and 5 Co (4 at 3.18 and 1 at 3.22 Å)", "Ag": "8 Sc at 2.99 Å and 4 Ag at 3.18 Å"}, "shortest_distances_of_other_pairs_Å": {"Co–Ag": 3.46}, "lowest_mixture_of_other_formulas": [{"formula": "Sc4Co3Ag", "space_group": "P4/mmm", "share_of_atoms": 0.667, "formation_energy_eV_per_atom": -0.311, "structure_is_by_analogy": true}, {"formula": "Sc2CoAg", "space_group": "P4/mmm", "share_of_atoms": 0.333, "formation_energy_eV_per_atom": -0.314, "structure_is_from": "Alexandria"}], "energy_above_that_mixture_meV_per_atom": -5}, "notes_on_the_results": {"notes": ["The formation energy is relative to hcp Sc (ferromagnetic in r²SCAN, unlike the real metal; the moments lower it by about 40 meV per atom), ferromagnetic fcc Co (lower in r²SCAN than its usual form) and fcc Ag.", "The relaxed crystal is itself among the listed phases, one built by analogy with a form of Sc₃AgZn₂."]}, "run_times": {"relaxation_and_ground_state": ["The learned potential PET-OMat, first guess at the structure, which DFT may not use (6 atoms): 8 s on 4 vCPUs (AMD EPYC).", "r²SCAN single point, 15 runs: from 10 s (6 atoms, 128 k-points, spin-polarised) to 37 s (12 atoms, 242 k-points, spin-polarised, light settings) on 4 vCPUs (AMD EPYC), summing to 5.4 min.", "r²SCAN single point, 5 runs (12 atoms, spin-polarised): from 11 s (216 k-points, light settings) to 21 s (256 k-points, light settings) on 16 vCPUs (AMD EPYC), summing to 81 s.", "r²SCAN relaxation, 3 runs (spin-polarised): from 13 s (6 atoms, 392 k-points, 6 steps) to 36 s (12 atoms, 192 k-points, 6 steps) on 16 vCPUs (AMD EPYC), summing to 72 s.", "r²SCAN single point (6 atoms, 432 k-points, spin-polarised, light settings): 26 s on 4 vCPUs (AMD EPYC).", "r²SCAN single point with band energies (12 atoms, 484 k-points, bands at 126 k-points, spin-polarised): 25 s on 16 vCPUs (AMD EPYC).", "Together these used 71 vCPU-minutes."]}}